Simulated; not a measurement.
{"material": "amorphous SiO₂/largely crystalline HfO₂ with an oxide layer of 75% Lu and 25% Ti", "family": "dipole layers between amorphous silica and largely crystalline hafnia", "design": {"dopant": "Lu", "codopant": "Ti", "share": 25}, "added_cations_1e14_per_cm2": {"Lu": 5.44, "Ti": 1.81}, "method": "Learned potentials made this structure. NEP89 quenched the two films, and PET-MAD relaxed them, and then, with every mass set to 25 u, melted the middle of the stack at 5000 K, held it at 3200 K for 4.5 ps, cooled it to 1400 K in 9 ps and then to 100 K, and relaxed it. r²SCAN at 500 eV (PAW, Γ point, dipole correction) then relaxed it for up to 12 steps, towards 0.12 eV/Å. Atoms tagged 0 stayed where the potentials put them, and those tagged 2 moved as one body. The undoped stacks' and crystalline oxides' values were calculated beforehand in the DFT code, with the same PAW files. A threshold shift is the vacuum step of a blank, which is the same stack with a layer of HfO₂, less this stack's.", "check_against_measurements": "This method missed its check: for six elements, differences between mean shifts were 0.32 V off, where 0.25 was allowed and predicting no change gives 0.44. That supports a large change's direction, and not its size. The other quantities are unchecked. No measured shift was compared for Lu. Measured with Ti alone, in other stacks: about +0.25 V for 1 nm of its oxide (Maeng et al., Applied Physics Letters 96, 082905, 2010).", "limits": "There is no silicon channel, gate metal or fixed charge, and the layer was put at the interface by hand. The potentials have no explicit long-range electrostatics. PET-MAD's energies favour large dipoles more than r²SCAN's do, so it probably exaggerates differences between layers. The slab's free faces can set its gap. The melt's height is fixed by an assumed volume for each oxide, which the added thickness mostly repeats.", "note": "This is one small glass. Its step scatters from glass to glass by 0.6 to 1.2 V, depending on the layer, so only the mean of many is a prediction. A state's shares are as the DFT code divides it among the atoms, and another division would give other shares.", "zero_of_the_shifts": "The blank only adds HfO₂ to HfO₂, which should shift nothing, yet its vacuum step lies 0.26 ± 0.05 V from that of the stack with no layer, for an unknown cause. So the zero of these shifts is unsure by about that much, and those from the blank were mostly more negative than the measured ones. This layer's mean shift is negative from the blank and positive from the stack with no layer, so the calculation doesn't show which way it moves a threshold.", "threshold_shift_of_all_cells_V": {"mean": -0.221, "standard_error": 0.071, "cells": 128, "mean_from_the_stack_with_no_layer": 0.044}, "r2SCAN": {"vacuum_step_hafnia_less_silica_eV": -1.44, "slab_gap_eV": 3.585, "highest_filled_state_shares": {"O": 0.89, "Si": 0.04, "Hf": 0.0, "Lu": 0.07, "Ti": 0.0}, "lowest_empty_state_shares": {"O": 0.25, "Si": 0.01, "Hf": 0.11, "Lu": 0.03, "Ti": 0.6}, "threshold_shift_V": -0.061, "largest_force_left_eV_per_angstrom": 0.074, "dopants": {"Lu": {"effective_coordination_number": 5.5, "oxygen_bond_angstrom": 2.204, "share_of_its_oxygens_on_Si": 0.44, "share_of_its_oxygens_on_Hf": 0.56}, "Ti": {"effective_coordination_number": 4.27, "oxygen_bond_angstrom": 1.866, "share_of_its_oxygens_on_Si": 0.44, "share_of_its_oxygens_on_Hf": 0.44}}, "Si_O_Si_bridges": 41, "oxygens_on_one_Si": 13, "O_O_bonds": 0}, "structure_from_the_learned_potentials": {"cell_angstrom": [10.5, 10.5, 29.0], "elements": "O Si O O O O Si O O O Si O O O Si O O Si O Si O Si O O O Si O Si Si O Si Si O O O O Si O O O O O Si O O O O O Si Si Si Si O O O O O O O O Si O O Si Si Si O O Si O Si O O Hf O Hf Hf Hf Hf O Hf O Hf Hf O O Hf O Hf O Hf O Hf O O Hf O O O Hf O Hf O O O O O O O O O O Hf O O O O O O O O O O O Hf Hf Hf O Hf O O Hf O O O O Hf O Hf O Hf O O O O O Lu O O O O Lu O O O Lu Ti Lu O Lu O Lu O Ti O", "tags": "010100001001101001000101011101000010001111011110110101011011111010010011112211221221121212112222111112212221122121222111122212211112121112222121111111111111111111111", "positions_angstrom": [[2.121, 7.28, 5.297], [6.708, 9.28, 9.884], [10.264, 1.556, 8.032], [2.792, 2.423, 14.85], [2.691, 8.242, 7.786], [8.355, 8.876, 6.851], [4.831, 10.38, 6.18], [0.05, 10.174, 6.071], [8.23, 2.781, 10.993], [6.27, 8.581, 8.419], [0.687, 0.964, 6.808], [1.413, 8.182, 12.428], [1.272, 2.52, 10.058], [10.127, 7.461, 5.668], [2.206, 7.154, 11.392], [0.096, 8.623, 8.084], [5.405, 4.219, 6.446], [5.124, 4.261, 9.854], [1.073, 3.748, 7.636], [0.381, 2.865, 8.791], [3.674, 9.359, 5.602], [9.031, 4.212, 10.671], [3.021, 3.514, 5.774], [6.484, 6.947, 12.186], [0.8, 4.905, 5.313], [4.207, 6.568, 14.667], [7.96, 10.37, 16.238], [1.915, 1.643, 13.692], [0.868, 6.426, 5.88], [3.612, 3.743, 10.242], [1.425, 3.586, 6.061], [3.498, 0.993, 8.403], [4.831, 1.484, 5.706], [4.603, 10.494, 7.773], [7.071, 0.398, 9.847], [6.742, 6.724, 6.689], [9.913, 8.779, 6.621], [4.023, 2.496, 8.005], [3.376, 1.074, 10.012], [5.626, 9.153, 11.134], [2.692, 6.021, 14.744], [8.169, 5.618, 10.527], [6.857, 8.356, 6.933], [3.816, 7.433, 11.331], [8.102, 1.761, 14.103], [9.711, 3.886, 9.258], [5.589, 4.811, 11.297], [1.055, 6.288, 7.499], [5.09, 7.992, 12.129], [6.16, 5.286, 12.712], [1.317, 7.613, 8.389], [8.116, 7.026, 11.38], [0.813, 2.128, 5.658], [7.931, 8.319, 10.416], [2.126, 0.716, 7.551], [6.318, 10.21, 14.029], [2.501, 2.248, 12.288], [6.137, 9.443, 5.937], [7.475, 4.651, 13.261], [1.525, 7.379, 9.941], [6.594, 1.228, 13.651], [10.031, 4.385, 11.913], [5.034, 5.437, 13.834], [5.452, 5.758, 7.06], [6.908, 1.876, 10.613], [3.242, 7.932, 6.268], [4.287, 6.706, 6.453], [5.626, 2.291, 14.46], [4.372, 2.923, 6.462], [5.309, 5.519, 8.666], [2.744, 2.448, 10.707], [4.731, 6.932, 16.165], [0.662, 2.03, 19.554], [6.1, 8.482, 19.658], [2.54, 3.409, 21.682], [4.29, 4.824, 22.168], [2.633, 8.321, 19.548], [9.475, 3.248, 19.51], [4.29, 10.071, 22.182], [6.044, 5.936, 21.888], [7.76, 0.57, 18.245], [9.539, 3.406, 21.686], [0.79, 4.821, 22.168], [0.891, 0.443, 18.218], [0.827, 9.783, 19.998], [2.54, 0.684, 21.886], [9.583, 8.412, 19.645], [4.289, 8.697, 23.653], [9.513, 0.982, 15.462], [7.786, 3.448, 23.641], [4.281, 0.562, 18.382], [4.324, 9.741, 20.062], [9.541, 2.155, 23.27], [2.539, 8.658, 21.698], [4.286, 3.452, 23.639], [0.791, 10.069, 22.182], [0.54, 7.79, 14.964], [2.584, 1.734, 17.935], [9.617, 4.612, 18.035], [0.747, 5.854, 18.55], [9.509, 9.779, 18.212], [7.792, 4.821, 22.171], [0.789, 6.256, 23.699], [9.414, 1.764, 17.445], [4.29, 1.012, 23.698], [6.037, 3.411, 21.684], [6.037, 8.659, 21.698], [0.801, 4.52, 20.085], [7.756, 7.343, 19.49], [0.79, 1.011, 23.7], [0.793, 3.45, 23.639], [6.004, 1.875, 17.916], [2.54, 7.402, 23.277], [4.107, 4.578, 19.773], [7.795, 6.255, 23.702], [9.54, 0.678, 21.89], [6.042, 0.684, 21.888], [9.864, 7.207, 17.88], [4.292, 2.063, 19.796], [7.802, 4.533, 20.044], [2.433, 6.895, 18.056], [9.541, 5.934, 21.884], [9.538, 8.655, 21.697], [4.29, 6.257, 23.697], [6.064, 3.328, 19.465], [7.788, 10.069, 22.184], [6.04, 2.159, 23.269], [7.762, 9.873, 20.044], [2.504, 3.118, 19.503], [4.584, 7.264, 19.214], [0.068, 4.676, 14.822], [2.541, 2.16, 23.267], [7.826, 2.072, 19.621], [2.539, 5.936, 21.883], [0.362, 2.025, 14.096], [7.568, 7.56, 16.341], [4.145, 5.623, 17.883], [7.79, 1.01, 23.703], [9.542, 7.402, 23.277], [0.79, 8.697, 23.653], [6.042, 7.404, 23.279], [0.807, 7.264, 20.002], [7.785, 8.696, 23.655], [6.041, 9.696, 18.027], [2.132, 4.442, 17.844], [9.681, 9.866, 14.137], [0.441, 6.198, 13.357], [2.603, 9.724, 18.15], [9.186, 7.105, 12.518], [0.528, 10.417, 16.248], [4.486, 0.498, 16.295], [7.898, 5.979, 17.875], [6.051, 2.905, 9.655], [1.919, 5.718, 11.971], [2.11, 0.058, 13.76], [6.075, 9.108, 15.808], [4.474, 2.256, 15.794], [1.995, 4.254, 15.663], [4.651, 7.966, 13.741], [9.219, 3.558, 13.607], [6.29, 1.54, 12.068], [9.441, 8.555, 16.231], [4.163, 3.972, 16.475], [0.834, 9.214, 13.896], [6.071, 4.876, 18.091]]}, "structure_after_r2SCAN": {"cell_angstrom": [10.5, 10.5, 29.0], "elements": "O Si O O O O Si O O O Si O O O Si O O Si O Si O Si O O O Si O Si Si O Si Si O O O O Si O O O O O Si O O O O O Si Si Si Si O O O O O O O O Si O O Si Si Si O O Si O Si O O Hf O Hf Hf Hf Hf O Hf O Hf Hf O O Hf O Hf O Hf O Hf O O Hf O O O Hf O Hf O O O O O O O O O O Hf O O O O O O O O O O O Hf Hf Hf O Hf O O Hf O O O O Hf O Hf O Hf O O O O O Lu O O O O Lu O O O Lu Ti Lu O Lu O Lu O Ti O", "tags": "010100001001101001000101011101000010001111011110110101011011111010010011112211221221121212112222111112212221122121222111122212211112121112222121111111111111111111111", "positions_angstrom": [[2.121, 7.28, 5.297], [6.732, 9.315, 9.835], [10.264, 1.556, 8.032], [2.818, 2.2, 14.743], [2.691, 8.242, 7.786], [8.355, 8.876, 6.851], [4.831, 10.38, 6.18], [0.05, 10.174, 6.071], [8.2, 2.834, 10.939], [6.27, 8.581, 8.419], [0.687, 0.964, 6.808], [1.525, 8.055, 12.421], [1.283, 2.558, 10.05], [10.127, 7.461, 5.668], [2.267, 7.071, 11.319], [0.096, 8.623, 8.084], [5.405, 4.219, 6.446], [5.159, 4.255, 9.8], [1.073, 3.748, 7.636], [0.381, 2.865, 8.791], [3.674, 9.359, 5.602], [8.999, 4.259, 10.566], [3.021, 3.514, 5.774], [6.499, 6.95, 12.097], [0.8, 4.905, 5.313], [4.112, 6.492, 14.478], [7.804, 10.226, 15.832], [1.95, 1.507, 13.558], [0.868, 6.426, 5.88], [3.664, 3.738, 10.215], [1.425, 3.586, 6.061], [3.498, 0.993, 8.403], [4.831, 1.484, 5.706], [4.603, 10.494, 7.773], [7.121, 0.422, 9.747], [6.742, 6.724, 6.689], [9.913, 8.779, 6.621], [4.023, 2.496, 8.005], [3.376, 1.072, 10.004], [5.61, 9.165, 11.032], [2.618, 5.903, 14.515], [8.169, 5.674, 10.419], [6.857, 8.356, 6.933], [3.873, 7.345, 11.201], [8.081, 1.625, 13.742], [9.677, 3.881, 9.177], [5.702, 4.745, 11.233], [1.055, 6.288, 7.499], [5.1, 7.985, 12.006], [6.203, 5.283, 12.641], [1.317, 7.613, 8.389], [8.125, 7.062, 11.307], [0.813, 2.128, 5.658], [7.961, 8.377, 10.38], [2.126, 0.716, 7.551], [6.218, 10.126, 13.65], [2.535, 2.26, 12.239], [6.137, 9.443, 5.937], [7.506, 4.683, 13.255], [1.509, 7.399, 9.934], [6.532, 1.157, 13.374], [10.012, 4.434, 11.797], [5.021, 5.4, 13.702], [5.452, 5.758, 7.06], [6.91, 1.913, 10.46], [3.242, 7.932, 6.268], [4.287, 6.706, 6.453], [5.679, 2.21, 14.302], [4.372, 2.923, 6.462], [5.309, 5.519, 8.666], [2.769, 2.466, 10.67], [4.573, 6.882, 15.981], [0.47, 1.851, 19.19], [5.898, 8.3, 19.266], [2.34, 3.216, 21.274], [4.09, 4.631, 21.76], [2.422, 8.133, 19.162], [9.274, 3.071, 19.104], [4.089, 9.878, 21.774], [5.844, 5.743, 21.48], [7.62, 0.342, 17.835], [9.338, 3.213, 21.278], [0.589, 4.628, 21.76], [0.701, 0.276, 17.844], [0.614, 9.595, 19.59], [2.339, 0.491, 21.478], [9.373, 8.211, 19.239], [4.088, 8.504, 23.245], [9.436, 0.797, 15.089], [7.586, 3.255, 23.233], [4.056, 0.357, 17.995], [4.129, 9.569, 19.666], [9.34, 1.962, 22.862], [2.339, 8.465, 21.29], [4.086, 3.259, 23.231], [0.591, 9.876, 21.774], [0.469, 7.646, 14.837], [2.383, 1.544, 17.578], [9.4, 4.42, 17.63], [0.537, 5.673, 18.133], [9.316, 9.579, 17.788], [7.592, 4.628, 21.764], [0.589, 6.063, 23.291], [9.334, 1.541, 17.073], [4.09, 0.82, 23.29], [5.837, 3.218, 21.276], [5.837, 8.466, 21.29], [0.586, 4.345, 19.674], [7.538, 7.166, 19.051], [0.59, 0.818, 23.292], [0.592, 3.257, 23.231], [5.717, 1.842, 17.386], [2.34, 7.21, 22.869], [3.922, 4.394, 19.423], [7.595, 6.062, 23.294], [9.339, 0.485, 21.482], [5.842, 0.491, 21.48], [9.645, 7.024, 17.48], [4.126, 1.877, 19.385], [7.621, 4.327, 19.663], [2.231, 6.717, 17.693], [9.341, 5.741, 21.476], [9.338, 8.462, 21.289], [4.09, 6.064, 23.289], [5.858, 3.193, 19.066], [7.588, 9.876, 21.776], [5.84, 1.966, 22.861], [7.595, 9.688, 19.64], [2.308, 2.932, 19.125], [4.354, 7.102, 18.92], [0.015, 4.589, 14.645], [2.34, 1.967, 22.86], [7.592, 1.899, 19.111], [2.338, 5.743, 21.475], [0.377, 1.924, 13.919], [7.349, 7.401, 15.921], [3.955, 5.486, 17.559], [7.59, 0.817, 23.295], [9.341, 7.209, 22.869], [0.59, 8.504, 23.245], [5.842, 7.212, 22.871], [0.582, 7.071, 19.598], [7.585, 8.503, 23.247], [5.882, 9.574, 17.669], [1.954, 4.253, 17.498], [9.654, 9.713, 13.787], [0.453, 6.123, 13.197], [2.413, 9.534, 17.764], [9.189, 7.116, 12.446], [0.466, 10.218, 15.845], [4.369, 0.28, 15.935], [7.704, 5.816, 17.4], [6.103, 2.939, 9.479], [1.958, 5.608, 11.803], [2.14, -0.066, 13.513], [5.845, 9.023, 15.427], [4.574, 2.129, 15.67], [1.959, 4.04, 15.346], [4.598, 7.921, 13.61], [9.206, 3.475, 13.418], [6.16, 1.593, 11.848], [9.204, 8.36, 15.822], [4.071, 3.887, 16.196], [0.849, 9.118, 13.844], [5.893, 4.786, 17.785]]}, "run_times": ["melt and quench of 2 cells with the learned potential PET-MAD, 64 runs (165 atoms): 2,186 to 5,502 s each on 4 vCPUs (AMD EPYC, Intel Xeon).", "r²SCAN relaxation, 128 runs (165 atoms): 105 to 862 s each on 16 vCPUs (AMD EPYC, Intel Xeon).", "HSE06 single point, 4 runs (165 atoms): 472 to 562 s each on 16 vCPUs (AMD EPYC)."]}